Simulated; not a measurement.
{"formula": "La2SiTe", "space_group": "P6_3/mmc", "property": "Bader charges", "method": {"name": "r²SCAN+rVV10, with Bader's analysis of the density", "program": "our DFT code", "known_error": "In our tests on over 100 crystals, our DFT code's and VASP's mean charges of an element differed by 0.01 e in the median, and by about 0.3 e at most, in perchlorates, where our DFT code's match a calculation with all the electrons."}, "notes": ["A Bader charge is not an oxidation state: in a salt it's usually smaller, and in an alloy it also counts how the atoms share the space.", "Our own script averages the atoms' charges, and gives any maximum of the density on a bond between two like atoms of a non-metal or metalloid to those atoms.", "Electrons between the atoms, as in an electride, count as an atom's unless the density has a maximum there.", "The values leave out spin–orbit coupling."], "caution": "The crystal's structure or ground state is in some doubt; see the notes after the results.", "structure": {"cell": {"a": 4.455, "c": 15.307}, "sites": [["La", "4f", "1/3", "2/3", 0.6095], ["Si", "2a", 0, 0, 0], ["Te", "2c", "1/3", "2/3", 0.25]], "relaxed_in": "r²SCAN+rVV10", "starting_structure": "a calculated one from the Alexandria database"}, "values": {"mean_charges_e": {"La": 1.58, "Si": -1.89, "Te": -1.28}, "mean_basin_volumes_Å3": {"La": 24.5, "Si": 38.0, "Te": 44.7}}, "ground_state": {"method": "r²SCAN+rVV10", "program": "our DFT code", "energy_above_hull_meV_per_atom": 64, "magnetic_order": "none"}, "notes_on_the_results": {"notes": ["The remaining notes are on the crystal's structure and ground state.", "The ground state's bands, in r²SCAN+rVV10, touch or overlap only slightly, and that functional can close a real gap."]}, "run_times": {"this_property": ["Our DFT code, r²SCAN+rVV10 single point with Bader charges (8 atoms, 484 k-points): 38 s on 4 vCPUs (Intel Xeon)."]}}